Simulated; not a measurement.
{"step": "CCHCHCHC* → CHCHCHC* + C*", "face": "θ-CuAl₂(001)", "about": "Part of a network of reactions for the thermal atomic layer deposition of CuAl2 on itself. The slab was cut from the crystal at rev-vdW-DF2's lattice (a = 6.044, c = 4.870 Å), and is 7.1 Å thick, with its lowest 55% of atoms held and Al outermost. In rev-vdW-DF2 it had the lowest surface energy of 29 endings of 9 low-index faces that aren't polar, each in its smallest cell, at chemical potentials midway between those of the film's equilibria with its two neighbouring solids. In rev-vdW-DF2's tests of this slab with Cl, CO and an adatom, a finer k-mesh than the energies' moved an energy of adsorption by up to 0.07 eV (5.8%), a wider cell (where the site was the same) by 0.02 eV (1.8%), and more held layers by 0.10 eV (8.0%), where the percentages are of those energies' mean size. The film is taken to be this form of the crystal, though it may grow in another, or be amorphous.", "method": "Plane-wave PAW DFT in our DFT code. rev-vdW-DF2 made the structures and vibrations, from starts that learned potentials proposed, and r²SCAN+rVV10, optB88-vdW and RPBE are single points on those structures. optB88-vdW is close kin to rev-vdW-DF2, so their agreement shows little, and RPBE has no dispersion, so it binds large fragments too weakly. A star marks what is adsorbed. Each fragment is alone in its cell on a clean face, where a film that grows is crowded and rough. Energies are electronic, with no zero-point energy unless they say so. The slab is Al64Cu24, with its lowest 48 atoms held, in a cell of 1.46 nm² by 25 Å, with a dipole correction. Its k-mesh is 3×3 for structures and 3×3 for energies, which are extrapolated from a Gaussian smearing of 0.2 eV. Each energy had a search for lower electronic states. rev-vdW-DF2's also tested for a magnet, and the other methods have spin only where it found one. Wavenumbers are with the slab held still, so by the reduced mass the stretch of a bond to one of its atoms is too low, by up to about half where that atom is much the lighter. Reactants and products are each at their lowest found, and apart, from runs that aren't among those timed here. Atoms count as bonded within 1.22 times the sum of their covalent radii plus 0.1 Å, and hollows of different stacking aren't told apart.", "search": "The learned potential PET-MAD began 18 scans and 40 guesses with the bonds half made, and refined the lowest, which it also tried at 24 other places. Another learned potential climbed from 32 copies of the lowest tops. DFT tried 1 of the lowest paths, and a lower one may exist. Moves between sites and conformers are taken to be faster than the step. One calculator jumped between all these structures, which is the likely cause of any warning on its trajectory's energy.", "known_errors": ["Against 15 barriers of small molecules on Ru, Rh, Ir and NiAl, derived from measurements (three are those of functionals that match molecular beams, one of them RPBE), the mean absolute error was 0.41 eV (46% of the mean size) in rev-vdW-DF2, 0.50 (55%) in r²SCAN+rVV10, 0.35 (39%) in optB88-vdW and 0.16 (18%) in RPBE. On average rev-vdW-DF2 put the 7 from the gas 0.56 eV (77%) too low, the 5 splittings on the surface 0.29 eV (31%) too low and the 3 recombinations 0.28 eV (22%) too high. In rev-vdW-DF2, 29 differences between them of over 0.2 eV (0.87 on average) were 58% off, and 86% had the right sign. So rev-vdW-DF2 missed our pass mark (0.2 eV and 25%, with differences under 50% off and 85% right in sign). RPBE met it. Trends between faces are barely tested. No measured case had a halogen, a precursor or a large ligand, or was on Mo or a silicide.", "A random 162 steps were searched again on PET-MAD alone, about three times as hard and from another seed. In rev-vdW-DF2 its top was over 0.1 eV lower (about 14% of a typical barrier) in 24, and that much higher in 11. Only 10 of the lower ones were converged saddles that lead to the products, and those were at most 0.5 eV lower.", "As a test of the program alone, VASP made r²SCAN+rVV10 single points on the same structures for 1099 steps of smaller fragments without spin. Its barriers differed from our DFT code's by a mean 0.004 eV (0.6% of their mean size), and by at most 0.03."], "outcome": "The top is a saddle that was converged on DFT's forces, with a negative curvature along its mode. DFT relaxations from its two sides gave the structures before and after it. Those could stop at 0.05 eV/Å, so either may be a shelf and no true minimum.", "top_above_the_reactants_eV": {"rev-vdW-DF2": 1.35, "r²SCAN+rVV10": 1.51, "optB88-vdW": 1.32, "RPBE": 1.38, "range": "0.19 eV, 14% of their mean size (0.19 eV without RPBE)"}, "reaction_energy_eV": {"rev-vdW-DF2": 0.67, "r²SCAN+rVV10": 0.66, "optB88-vdW": 0.69, "RPBE": 0.81, "range": "0.15 eV, 21% of their mean size (0.03 eV without RPBE)", "signs": "agree"}, "rates": {"about": "By transition-state theory, at kT/h over the highest in free energy of the top and the two sides, with no tunnelling, diffusion or count of equivalent paths. Where two fragments meet, a constant is per site, and is to be multiplied by both coverages. The adsorbate's atoms vibrate harmonically on a rigid slab, with imaginary modes and those under 50 cm⁻¹ raised to that, which understates the entropy of what is loosely bound.", "°C": [200, 300, 400], "forward": {"rev-vdW-DF2_zero_point_change_to_the_top_eV": -0.06, "rev-vdW-DF2_prefactor_over_the_top_at_300_°C_per_s": "3.2e+12", "log10_rate_constant_per_s": {"rev-vdW-DF2": [-1.3, 1.1, 2.9], "r²SCAN+rVV10": [-3.0, -0.3, 1.7], "optB88-vdW": [-1.0, 1.4, 3.1], "RPBE": [-1.6, 0.9, 2.7], "range": [2.0, 1.7, 1.4], "range_without_RPBE": [2.0, 1.7, 1.4]}}, "backward": {"rev-vdW-DF2_zero_point_change_to_the_top_eV": 0.0, "rev-vdW-DF2_prefactor_over_the_top_at_300_°C_per_s": "7.6e+12", "log10_rate_constant_per_s": {"rev-vdW-DF2": [5.5, 6.8, 7.7], "r²SCAN+rVV10": [3.7, 5.3, 6.4], "optB88-vdW": [6.1, 7.3, 8.2], "RPBE": [6.7, 7.8, 8.6], "range": [3.0, 2.5, 2.2], "range_without_RPBE": [2.4, 2.0, 1.8]}}}, "in_rev-vdW-DF2": {"apart": {"CCHCHCHC*": "C to 3 Al (×2)", "C*": "C to 4 Al and 1 Cu", "CHCHCHC*": "C to 2 Al and 1 Cu; C to 1 Al (×2); C to 2 Al"}, "along_the_path": {"before": {"eV_against_the_top_on_the_structures_mesh": -0.78, "parting_C1–C2_Å": 1.46, "bonded": "C to 2 Al and 1 Cu; C to 1 Al; C to 3 Al"}, "top": {"eV_against_the_top_on_the_structures_mesh": 0.0, "parting_C1–C2_Å": 2.26, "bonded": "C to 4 Al and 1 Cu; C to 1 Al; C to 3 Al"}, "after": {"eV_against_the_top_on_the_structures_mesh": -0.48, "parting_C1–C2_Å": 3.38, "bonded": "C to 4 Al and 1 Cu; C to 1 Al; C to 3 Al"}}, "at_the_top": {"bonds_to_the_slab_Å": {"C1–Cu(s)": [2.01], "C1–Al(s)": [2.08, 2.08, 2.09, 2.35], "C2–Al(s)": [1.98], "C8–Al(s)": [2.02, 2.03, 2.03]}, "own_bonds_Å": {"C2–H3": 1.1, "C2–C4": 1.41, "C4–H5": 1.1, "C4–C6": 1.4, "C6–H7": 1.1, "C6–C8": 1.43}, "bader_charge_e": -4.62, "bader_charges_e": {"C1": -2.16, "C2": -0.6, "H3": 0.01, "C4": -0.03, "H5": 0.01, "C6": -0.03, "H7": 0.01, "C8": -1.84}, "work_function_eV": {"clean": 4.06, "with_it": 4.02}, "d_band_centre_of_the_bonded_atoms_when_clean_eV": -3.8, "largest_move_of_a_slab_atom_Å": 0.63, "wavenumbers_cm-1": "199i 139 195 329 341 389 423 437 468 489 526 700 759 872 921 1009 1136 1194 1236 1401 1420 2979 2989 3027", "structure_Å": "C1 0.00 0.00 0.84; C2 -1.29 -1.14 2.30; H3 -1.68 -0.27 2.86; C4 -0.62 -2.07 3.12; H5 -0.64 -1.91 4.20; C6 0.11 -3.17 2.66; H7 0.51 -3.84 3.44; C8 0.48 -3.42 1.31; Cu(s) -0.20 -0.18 -1.15; Al(s) -2.01 -1.16 0.46; Al(s) -1.10 1.69 0.34; Al(s) 1.09 -1.72 0.38; Al(s) 1.73 1.04 0.34; Al(s) -0.95 -3.93 -0.05; Al(s) 1.72 -4.74 0.40"}}, "run_times": ["a search for a fragment's poses with the learned potential PET-MAD (96 atoms): 618 s on 16 vCPUs (AMD EPYC).", "a search for a step's saddles with the learned potential PET-MAD (96 atoms): 762 s on 16 vCPUs (AMD EPYC).", "rev-vdW-DF2 search for a saddle and its ends in our DFT code, with the learned potential PET-MAD choosing the steps (96 atoms): 786 s on 16 vCPUs (AMD EPYC).", "rev-vdW-DF2 relaxation of a slab in our DFT code (88 atoms): 45 s on 16 vCPUs (AMD EPYC).", "rev-vdW-DF2 single point on a slab in our DFT code, with a search for lower electronic states, 3 runs (88 to 96 atoms): 29 to 243 s each on 16 vCPUs (AMD EPYC).", "r²SCAN+rVV10 single point on a slab in our DFT code, with a search for lower electronic states, 2 runs (88 to 96 atoms): 112 to 124 s each on 16 vCPUs (AMD EPYC).", "optB88-vdW single point on a slab in our DFT code, with a search for lower electronic states, 2 runs (88 to 96 atoms): 32 to 59 s each on 16 vCPUs (AMD EPYC).", "RPBE single point on a slab in our DFT code, with a search for lower electronic states, 2 runs (88 to 96 atoms): 32 to 34 s each on 16 vCPUs (AMD EPYC).", "searches for saddles and their ends with a learned potential, and not DFT (96 atoms): 28 s on one shared H100.", "rev-vdW-DF2 force constants of an adsorbate by finite differences in our DFT code, 2 runs (96 atoms): 847 to 931 s each on 16 vCPUs (AMD EPYC)."]}